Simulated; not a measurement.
{"material": "amorphous Sc₀.₅Ti₀.₅O₁.₀₇N₀.₄₆ on In₂AsP", "family": "amorphous insulators on silicon, germanium and other cubic channels", "design": {"channel": "In2AsP", "host": "Ti", "guest": "Sc", "share": 0.5, "nitrogen": 0.3}, "what": "one cell of amorphous Sc₀.₅Ti₀.₅O₁.₀₇N₀.₄₆", "formula": "Sc21Ti21N19O45", "method": "Quenched from the melt with the learned potential PET-MAD, which also gave the vibrations, and relaxed with its cell in r²SCAN (our DFT code). The gap with vibrations is from one snapshot, so its difference from the gap at rest is noisy. A gap is at Γ. It passes over one filled level for every 20 anions, and up to as many empty ones that are spread over fewer than ten atoms. The optical permittivity is from r²SCAN in VASP.", "check_against_measurements": {"summary": "This method failed its check, against internal photoemission from one group on 12 channels and photoemission from seven groups on silicon. Between channels, a change in the insulator's conduction edge over the channel's valence edge was 0.68 eV off (root mean square), where 0.5 was allowed and predicting no change gives 0.70. A change of insulator was 0.69 eV off for electrons, against 0.64, and 0.87 for holes, against 0.92. Without silica, both were about twice as far off as predicting no change. Against internal photoemission, the conduction edges of insulators other than silica lay 0.5 eV too low on silicon, on average, and 0.5 eV too high on germanium. Barriers for holes were 0.7 eV too high on average, and Al₂O₃'s and HfO₂'s on silicon 0.9 to 2.3 eV too high. Nine of the alloy channels weren't compared, SiGe among them. The channel's gap, which the barrier for electrons subtracts, is unchecked, as are the density, the permittivity and the bonds.", "properties": {}}, "caveats": ["By our own rule, a cell is partly crystallised if its cations' strongest Bragg peak is over half a perfect crystal's. Glassy ones have 0.15 to 0.4 of it, and some lie between.", "The hybrid's gaps of these glasses can miss those of real films by about 2 eV either way. Silica's is 9.9 eV against a measured 8.9 (Afanas'ev and Stesmans, 2000)."], "quench_ps": 14.4, "partly_crystallised": false, "density_g_cm3": 3.604, "optical_permittivity_zz": 5.286, "gap_ev": {"r2scan": 2.727, "hse06": 3.651, "dielectric_dependent_pbe0": 3.909, "dielectric_dependent_pbe0_with_vibrations": 3.547}, "cations": {"Sc": {"anions_around": 6.048, "median_bond_angstrom": 2.148}, "Ti": {"anions_around": 4.857, "median_bond_angstrom": 1.93}}, "largest_force_left_ev_angstrom": 0.038, "structure_from_learned_potential": {"lattice_angstrom": [[11.061, 0.0, 0.0], [0.0, 11.061, 0.0], [0.0, 0.0, 11.061]], "sites_fractional": [["O", 0.4664, 0.9698, 0.0762], ["Ti", 0.4865, 0.3422, 0.2397], ["O", 0.2426, 0.9084, 0.5426], ["O", 0.0507, 0.8214, 0.6901], ["Sc", 0.8319, 0.524, 0.9397], ["Sc", 0.2282, 0.9839, 0.3768], ["Sc", 0.5868, 0.1168, 0.7682], ["Sc", 0.8919, 0.7537, 0.1159], ["Sc", 0.8325, 0.0938, 0.5487], ["Sc", 0.6041, 0.584, 0.4107], ["O", 0.9998, 0.1836, 0.9732], ["O", 0.4715, 0.8079, 0.5751], ["O", 0.0785, 0.6856, 0.1431], ["O", 0.1901, 0.7901, 0.9424], ["O", 0.2446, 0.4881, 0.9738], ["O", 0.476, 0.4713, 0.341], ["O", 0.9395, 0.7066, 0.938], ["Sc", 0.119, 0.6144, 0.9639], ["O", 0.0313, 0.9315, 0.0604], ["O", 0.3342, 0.8195, 0.7461], ["O", 0.2646, 0.1104, 0.6268], ["N", 0.0099, 0.0887, 0.603], ["O", 0.7298, 0.1143, 0.395], ["Sc", 0.9622, 0.1406, 0.7998], ["O", 0.4267, 0.4523, 0.1179], ["N", 0.395, 0.0523, 0.3386], ["O", 0.4191, 0.2235, 0.1307], ["O", 0.6467, 0.5456, 0.9426], ["N", 0.7365, 0.8726, 0.082], ["N", 0.6546, 0.3189, 0.2095], ["N", 0.7101, 0.7006, 0.5081], ["O", 0.9736, 0.6317, 0.3603], ["Ti", 0.3636, 0.6819, 0.6375], ["Ti", 0.5565, 0.6382, 0.8565], ["Ti", 0.3652, 0.0693, 0.1512], ["Ti", 0.1215, 0.6645, 0.3044], ["O", 0.673, 0.6943, 0.7444], ["N", 0.958, 0.3756, 0.2425], ["O", 0.0083, 0.4674, 0.9824], ["Ti", 0.998, 0.3318, 0.0707], ["O", 0.553, 0.6711, 0.2509], ["Sc", 0.9381, 0.4615, 0.4356], ["Ti", 0.7406, 0.3405, 0.6739], ["O", 0.8723, 0.8512, 0.2856], ["N", 0.5353, 0.0329, 0.5705], ["O", 0.5287, 0.2372, 0.4063], ["O", 0.6122, 0.9314, 0.29], ["Ti", 0.3903, 0.95, 0.6342], ["Sc", 0.1208, 0.2455, 0.5808], ["O", 0.7581, 0.4788, 0.3557], ["Ti", 0.4032, 0.6052, 0.202], ["Ti", 0.7643, 0.9623, 0.2256], ["Sc", 0.36, 0.2091, 0.4721], ["N", 0.9257, 0.6074, 0.5867], ["O", 0.3089, 0.3233, 0.3326], ["Ti", 0.1166, 0.0893, 0.0631], ["Ti", 0.0782, 0.6555, 0.6505], ["O", 0.4168, 0.0293, 0.792], ["Sc", 0.8693, 0.7668, 0.4574], ["N", 0.2604, 0.0505, 0.9927], ["N", 0.4232, 0.5557, 0.762], ["Ti", 0.8034, 0.44, 0.1937], ["Ti", 0.1203, 0.9739, 0.6467], ["O", 0.8435, 0.3019, 0.5241], ["N", 0.6602, 0.457, 0.5717], ["N", 0.3453, 0.3575, 0.5983], ["Ti", 0.5587, 0.055, 0.4028], ["Sc", 0.6509, 0.8487, 0.6216], ["O", 0.1614, 0.1593, 0.4069], ["O", 0.8845, 0.9842, 0.863], ["Sc", 0.267, 0.1455, 0.8191], ["O", 0.817, 0.5901, 0.122], ["O", 0.5135, 0.7704, 0.9446], ["Sc", 0.5472, 0.8156, 0.1346], ["Sc", 0.3641, 0.882, 0.9185], ["Ti", 0.4873, 0.4378, 0.6476], ["Sc", 0.2976, 0.482, 0.4556], ["Sc", 0.0247, 0.8645, 0.8839], ["Sc", 0.1869, 0.8398, 0.1249], ["N", 0.8176, 0.3508, 0.0374], ["N", 0.6641, 0.1232, 0.9441], ["N", 0.2186, 0.636, 0.557], ["Ti", 0.7324, 0.9713, 0.9299], ["Sc", 0.7005, 0.3007, 0.3996], ["O", 0.123, 0.5698, 0.7827], ["N", 0.1575, 0.2652, 0.1288], ["Ti", 0.3054, 0.3447, 0.0392], ["N", 0.1086, 0.3922, 0.4542], ["N", 0.34, 0.294, 0.8899], ["O", 0.8135, 0.1075, 0.1566], ["O", 0.8111, 0.4551, 0.764], ["Sc", 0.254, 0.4291, 0.7935], ["O", 0.4528, 0.5754, 0.5321], ["O", 0.7849, 0.1698, 0.7108], ["O", 0.258, 0.5693, 0.2939], ["O", 0.1154, 0.0199, 0.8077], ["Ti", 0.1403, 0.2981, 0.3117], ["O", 0.1199, 0.2755, 0.7567], ["O", 0.8083, 0.9154, 0.5501], ["Ti", 0.7595, 0.5946, 0.633], ["Ti", 0.7212, 0.2178, 0.0765], ["O", 0.5803, 0.3002, 0.7227], ["O", 0.1613, 0.8182, 0.3204], ["O", 0.654, 0.9411, 0.7852], ["O", 0.1992, 0.0162, 0.2025], ["N", 0.3565, 0.7444, 0.1303]]}, "structure_after_r2scan": {"lattice_angstrom": [[10.931, -0.009, -0.062], [-0.009, 11.008, -0.083], [-0.062, -0.083, 11.242]], "sites_fractional": [["O", 0.4602, 0.9662, 0.0794], ["Ti", 0.4849, 0.3389, 0.2437], ["O", 0.2438, 0.9105, 0.5383], ["O", 0.0489, 0.8199, 0.6899], ["Sc", 0.8307, 0.5219, 0.9425], ["Sc", 0.2253, 0.9843, 0.374], ["Sc", 0.5876, 0.1203, 0.7706], ["Sc", 0.8911, 0.7546, 0.1124], ["Sc", 0.832, 0.0947, 0.5479], ["Sc", 0.6036, 0.5851, 0.4124], ["O", 0.0014, 0.1849, 0.9711], ["O", 0.4733, 0.8064, 0.5802], ["O", 0.0778, 0.6855, 0.1378], ["O", 0.1927, 0.7913, 0.9419], ["O", 0.2472, 0.4879, 0.9731], ["O", 0.4755, 0.4707, 0.3434], ["O", 0.9369, 0.7053, 0.9369], ["Sc", 0.1198, 0.6139, 0.9628], ["O", 0.0309, 0.9295, 0.057], ["O", 0.3313, 0.8222, 0.7435], ["O", 0.2645, 0.1109, 0.628], ["N", 0.0107, 0.0871, 0.6034], ["O", 0.7309, 0.1144, 0.3937], ["Sc", 0.9611, 0.1393, 0.7998], ["O", 0.426, 0.4506, 0.1238], ["N", 0.3951, 0.0518, 0.335], ["O", 0.4228, 0.2228, 0.1287], ["O", 0.6445, 0.5452, 0.9409], ["N", 0.7352, 0.8728, 0.0798], ["N", 0.6549, 0.3192, 0.2137], ["N", 0.7107, 0.701, 0.5116], ["O", 0.9752, 0.6335, 0.3598], ["Ti", 0.3661, 0.6811, 0.6402], ["Ti", 0.5575, 0.6411, 0.8558], ["Ti", 0.3633, 0.0708, 0.1528], ["Ti", 0.1197, 0.6651, 0.2963], ["O", 0.6744, 0.6945, 0.7454], ["N", 0.9599, 0.3753, 0.2443], ["O", 0.0086, 0.4673, 0.9882], ["Ti", 0.9993, 0.3314, 0.0733], ["O", 0.5535, 0.6721, 0.2554], ["Sc", 0.9393, 0.4643, 0.4361], ["Ti", 0.7436, 0.3413, 0.6721], ["O", 0.8721, 0.8515, 0.2832], ["N", 0.5357, 0.0325, 0.5676], ["O", 0.5299, 0.237, 0.4064], ["O", 0.6121, 0.9318, 0.2851], ["Ti", 0.3897, 0.9513, 0.6334], ["Sc", 0.1222, 0.2458, 0.581], ["O", 0.7591, 0.4804, 0.3571], ["Ti", 0.4027, 0.6023, 0.2082], ["Ti", 0.7647, 0.9632, 0.2221], ["Sc", 0.3614, 0.2079, 0.4727], ["N", 0.9266, 0.6063, 0.5831], ["O", 0.3094, 0.3194, 0.3349], ["Ti", 0.1151, 0.0883, 0.0612], ["Ti", 0.0779, 0.654, 0.6543], ["O", 0.4167, 0.032, 0.7902], ["Sc", 0.8694, 0.7673, 0.4556], ["N", 0.2584, 0.0526, 0.9911], ["N", 0.4249, 0.5558, 0.7603], ["Ti", 0.8033, 0.4405, 0.1957], ["Ti", 0.1211, 0.9727, 0.6459], ["O", 0.8465, 0.3016, 0.5255], ["N", 0.6616, 0.4565, 0.5707], ["N", 0.344, 0.3556, 0.5972], ["Ti", 0.56, 0.0531, 0.4017], ["Sc", 0.6528, 0.8496, 0.624], ["O", 0.1587, 0.1586, 0.4076], ["O", 0.8837, 0.9845, 0.8633], ["Sc", 0.2658, 0.147, 0.8182], ["O", 0.8173, 0.5896, 0.1221], ["O", 0.5112, 0.7729, 0.9446], ["Sc", 0.5435, 0.8126, 0.1357], ["Sc", 0.363, 0.8862, 0.913], ["Ti", 0.4877, 0.4367, 0.6467], ["Sc", 0.296, 0.482, 0.4573], ["Sc", 0.0237, 0.8627, 0.8809], ["Sc", 0.1889, 0.8393, 0.1232], ["N", 0.815, 0.3506, 0.0403], ["N", 0.6625, 0.124, 0.9436], ["N", 0.219, 0.6333, 0.5638], ["Ti", 0.7304, 0.971, 0.9302], ["Sc", 0.7024, 0.3016, 0.4002], ["O", 0.1193, 0.5685, 0.7856], ["N", 0.1601, 0.2682, 0.1291], ["Ti", 0.3083, 0.3443, 0.0375], ["N", 0.1101, 0.3915, 0.4536], ["N", 0.3445, 0.2952, 0.8894], ["O", 0.8135, 0.1099, 0.1557], ["O", 0.8141, 0.4573, 0.7632], ["Sc", 0.2543, 0.4293, 0.7948], ["O", 0.4531, 0.5736, 0.5346], ["O", 0.7858, 0.1699, 0.7099], ["O", 0.2556, 0.5678, 0.2986], ["O", 0.1153, 0.0194, 0.8054], ["Ti", 0.1376, 0.297, 0.3129], ["O", 0.1228, 0.2777, 0.7554], ["O", 0.8091, 0.9157, 0.5488], ["Ti", 0.7605, 0.5948, 0.634], ["Ti", 0.7174, 0.2188, 0.0787], ["O", 0.5824, 0.3017, 0.72], ["O", 0.1598, 0.8201, 0.3158], ["O", 0.6522, 0.9422, 0.7857], ["O", 0.1979, 0.018, 0.2007], ["N", 0.3547, 0.7376, 0.1345]]}, "run_times": ["r²SCAN and HSE06 on the channel's crystal in our DFT code (8 atoms): 118 s on 16 vCPUs (AMD EPYC).", "melt, quench and vibrations of the glass with PET-MAD, 6 runs (106 atoms): 1,530 to 4,937 s each on 4 vCPUs (AMD EPYC).", "r²SCAN relaxation of the glass in our DFT code, 6 runs (106 atoms): 172 to 680 s each on 16 vCPUs (AMD EPYC, Intel Xeon).", "levels of the glass in our DFT code, once with HSE06 and twice with dielectric-dependent PBE0, 6 runs (106 atoms): 257 to 718 s each on 16 vCPUs (AMD EPYC, Intel Xeon).", "melt and quench of the insulator on the channel with PET-MAD, 10 runs (255 atoms): 918 to 1,456 s each on 16 vCPUs (AMD EPYC).", "r²SCAN relaxation of the stack in our DFT code, 10 runs (255 atoms): 336 to 811 s each on 16 vCPUs (AMD EPYC, Intel Xeon)."]}